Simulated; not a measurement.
{"formula": "Ca2BiAs", "space_group": "P4/mmm", "property": "plasma frequency and Fermi velocity", "method": {"name": "r²SCAN+rVV10", "program": "The DFT code and BoltzTraP2 26.3.1", "known_error": "In our tests on 28 metals, its plasma frequencies missed the measured ones by 13% in the median and were mostly too high, most of all in the magnets Fe and FeSn, at 1.7 and 2.6 times the measured."}, "notes": ["BoltzTraP2 interpolated the bands from 192 irreducible k-points. The sums over the Fermi surface are at 300 K, without spin–orbit coupling. The plasma frequency is Drude's, unscreened. All electrons are taken to have one mean free path λ, which isn't calculated. Correlations that make electrons heavier are left out."], "values": {"plasma_frequency_eV": 6.25, "rms_fermi_velocity_1e5_m_per_s": 10.1, "resistivity_times_mean_free_path_1e-16_ohm_m2": 13.5, "lowest_plasma_frequency_eV": 2.25, "highest_plasma_frequency_eV": 7.49, "resistivity_times_mean_free_path_along_best_axis_1e-16_ohm_m2": 9.48, "resistivity_times_mean_free_path_along_worst_axis_1e-16_ohm_m2": 87.0}, "structure": {"cell": {"a": 3.57, "c": 8.362}, "sites": [["Ca", "2g", 0, 0, 0.2896], ["Bi", "1c", 0.5, 0.5, 0], ["As", "1d", 0.5, 0.5, 0.5]], "relaxed_in": "r²SCAN+rVV10", "starting_structure": "a calculated one from the Alexandria database"}, "ground_state": {"method": "r²SCAN+rVV10", "program": "dft", "energy_above_hull_meV_per_atom": 123, "magnetic_order": "none"}, "notes_on_the_results": {"notes": ["The plasma frequency is 7.49 eV in the ab plane and 2.25 along c, with a root mean square of 6.25. On their own k-mesh, these sums have 0.39 states per eV and atom at the Fermi level.", "The resistivity times λ is 9.48 × 10⁻¹⁶ Ω m² in the ab plane and 87.0 along c, with a harmonic mean of 13.5."]}, "run_times": {"this_property": ["r²SCAN+rVV10 single point with band energies, 3 runs (4 atoms, 384 k-points): from 8 s (bands at 75 k-points) to 19 s (bands at 320 k-points) on 4 vCPUs (Intel Xeon), summing to 36 s.", "BoltzTraP2, band interpolation and Boltzmann transport, 2 runs (4 atoms, 4 bands): 11 s (192 irreducible k-points) and 12 s (75 irreducible k-points) on 4 vCPUs (AMD EPYC).", "Together these used 3.9 vCPU-minutes."]}}